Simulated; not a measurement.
{"formula": "Na2Ag2ThS4", "space_group": "C2/m", "property": "Bader charges", "method": {"name": "r²SCAN, with Bader's analysis of the density", "program": "our DFT code", "known_error": "In our tests on over 100 crystals, our DFT code's and VASP's mean charges of an element differed by 0.01 e in the median, and by about 0.3 e at most, in perchlorates, where our DFT code's match a calculation with all the electrons."}, "notes": ["Sites are numbered by element in the order of the structure's list, and are given only where an element's atoms differ by 0.05 e or more.", "A Bader charge is not an oxidation state: in a salt it's usually smaller, and in an alloy it also counts how the atoms share the space.", "Our own script averages the atoms' charges, and gives any maximum of the density on a bond between two like atoms of a non-metal or metalloid to those atoms.", "The values leave out spin–orbit coupling.", "The remaining notes are on the crystal's structure and ground state.", "r²SCAN puts Cu's and Ag's filled d levels too high, so such a compound's gap is typically 0.6 to 1.1 eV too narrow, and can close."], "values": {"mean_charges_e": {"Na": 0.87, "Ag": 0.29, "Th": 2.32, "S": -1.16}, "charges_of_unlike_sites_e": {"S1": -1.12, "S2": -1.2}, "mean_basin_volumes_Å3": {"Na": 10.4, "Ag": 20.6, "Th": 20.4, "S": 31.5}}, "structure": {"cell": {"a": 15.14, "b": 4.1, "c": 7.659, "beta": 118.69}, "sites": [["Na", "4i", 0.1536, 0, 0.549], ["Ag", "4i", 0.3239, 0, 0.0388], ["Th", "2a", 0, 0, 0], ["S", "4i", 0.2112, 0, 0.2123], ["S", "4i", 0.4879, 0, 0.7383]], "relaxed_in": "r²SCAN", "starting_structure": "a calculated one from the Alexandria database"}, "ground_state": {"method": "r²SCAN", "program": "our DFT code", "energy_above_hull_meV_per_atom": 48, "magnetic_order": "none"}, "run_times": {"this_property": ["Our DFT code, r²SCAN single point with Bader charges (9 atoms, 200 k-points): 26 s on 4 vCPUs (Intel Xeon)."]}}